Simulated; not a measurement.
{"material": "amorphous P₀.₈Sc₀.₂O₂.₃ on InP", "family": "amorphous insulators on silicon, germanium and other cubic channels", "design": {"channel": "InP", "host": "P", "guest": "Sc", "share": 0.2, "nitrogen": 0}, "what": "one cell of amorphous P₀.₈Sc₀.₂O₂.₃", "formula": "Sc7O78P27", "method": "Quenched from the melt with the learned potential PET-MAD, which also gave the vibrations, and relaxed with its cell in r²SCAN (our DFT code). The gap with vibrations is from one snapshot, so its difference from the gap at rest is noisy. A gap is at Γ. It passes over one filled level for every 20 anions, and up to as many empty ones that are spread over fewer than ten atoms. The optical permittivity is from r²SCAN in VASP.", "check_against_measurements": {"summary": "This method failed its check, against internal photoemission from one group on 12 channels and photoemission from seven groups on silicon. Between channels, a change in the insulator's conduction edge over the channel's valence edge was 0.68 eV off (root mean square), where 0.5 was allowed and predicting no change gives 0.70. A change of insulator was 0.69 eV off for electrons, against 0.64, and 0.87 for holes, against 0.92. Without silica, both were about twice as far off as predicting no change. Against internal photoemission, the conduction edges of insulators other than silica lay 0.5 eV too low on silicon, on average, and 0.5 eV too high on germanium. Barriers for holes were 0.7 eV too high on average, and Al₂O₃'s and HfO₂'s on silicon 0.9 to 2.3 eV too high. Nine of the alloy channels weren't compared, SiGe among them. The channel's gap, which the barrier for electrons subtracts, is unchecked, as are the density, the permittivity and the bonds.", "properties": {}}, "caveats": ["By our own rule, a cell is partly crystallised if its cations' strongest Bragg peak is over half a perfect crystal's. Glassy ones have 0.15 to 0.4 of it, and some lie between.", "The hybrid's gaps of these glasses can miss those of real films by about 2 eV either way. Silica's is 9.9 eV against a measured 8.9 (Afanas'ev and Stesmans, 2000)."], "quench_ps": 13.8, "partly_crystallised": false, "density_g_cm3": 2.153, "optical_permittivity_zz": 2.172, "gap_ev": {"r2scan": 4.919, "hse06": 6.412, "dielectric_dependent_pbe0": 9.71, "dielectric_dependent_pbe0_with_vibrations": 9.348}, "cations": {"P": {"anions_around": 4.0, "median_bond_angstrom": 1.544}, "Sc": {"anions_around": 5.714, "median_bond_angstrom": 2.092}}, "largest_force_left_ev_angstrom": 0.043, "structure_from_learned_potential": {"lattice_angstrom": [[12.387, 0.0, 0.0], [0.0, 12.387, 0.0], [0.0, 0.0, 12.387]], "sites_fractional": [["P", 0.0998, 0.3503, 0.5696], ["O", 0.89, 0.5687, 0.7015], ["O", 0.8538, 0.5839, 0.47], ["O", 0.4747, 0.8096, 0.3697], ["O", 0.6681, 0.9121, 0.4254], ["P", 0.4193, 0.7297, 0.6376], ["P", 0.8309, 0.9541, 0.0532], ["O", 0.0785, 0.3043, 0.8091], ["O", 0.7741, 0.1456, 0.3193], ["O", 0.0389, 0.2047, 0.3378], ["O", 0.6465, 0.4076, 0.5566], ["P", 0.6806, 0.1454, 0.658], ["O", 0.1242, 0.9148, 0.4435], ["O", 0.6114, 0.5592, 0.9412], ["O", 0.5059, 0.9091, 0.8808], ["O", 0.2437, 0.537, 0.5143], ["O", 0.7506, 0.5185, 0.3117], ["O", 0.4813, 0.7044, 0.8842], ["O", 0.2074, 0.0942, 0.3902], ["P", 0.5173, 0.3189, 0.3325], ["O", 0.3182, 0.8249, 0.9167], ["O", 0.7698, 0.7204, 0.3377], ["P", 0.0012, 0.9179, 0.4819], ["P", 0.5989, 0.6651, 0.8884], ["O", 0.9307, 0.6079, 0.2874], ["O", 0.4081, 0.3174, 0.2796], ["O", 0.6404, 0.0975, 0.7627], ["O", 0.0657, 0.4364, 0.6608], ["O", 0.0614, 0.6221, 0.5462], ["O", 0.6259, 0.0459, 0.2134], ["P", 0.2248, 0.9935, 0.4668], ["Sc", 0.9118, 0.6849, 0.591], ["O", 0.5943, 0.099, 0.4091], ["O", 0.643, 0.4658, 0.1511], ["O", 0.8215, 0.9556, 0.8067], ["P", 0.6318, 0.5195, 0.2586], ["P", 0.7186, 0.7588, 0.0689], ["O", 0.6462, 0.8561, 0.7258], ["Sc", 0.7494, 0.497, 0.0242], ["O", 0.8884, 0.3626, 0.2019], ["O", 0.9115, 0.5269, 0.0821], ["O", 0.0923, 0.0579, 0.2225], ["Sc", 0.9263, 0.0876, 0.2752], ["P", 0.6561, 0.1217, 0.2978], ["O", 0.5642, 0.4369, 0.3324], ["O", 0.3647, 0.7815, 0.5406], ["P", 0.1285, 0.5496, 0.4796], ["P", 0.3591, 0.8058, 0.4089], ["P", 0.896, 0.499, 0.7991], ["Sc", 0.3157, 0.4627, 0.6433], ["O", 0.828, 0.5414, 0.8901], ["P", 0.054, 0.6044, 0.2558], ["O", 0.5835, 0.2206, 0.6203], ["O", 0.9578, 0.7889, 0.7074], ["Sc", 0.9349, 0.2446, 0.7261], ["P", 0.5537, 0.3366, 0.5699], ["P", 0.883, 0.284, 0.0937], ["O", 0.2181, 0.2293, 0.2457], ["P", 0.923, 0.0051, 0.8502], ["O", 0.0074, 0.9564, 0.6045], ["O", 0.2826, 0.731, 0.3612], ["O", 0.6457, 0.6598, 0.7709], ["O", 0.4534, 0.3761, 0.629], ["O", 0.3443, 0.2643, 0.0898], ["O", 0.4093, 0.8123, 0.7308], ["O", 0.9326, 0.1252, 0.8358], ["O", 0.7444, 0.7224, 0.6035], ["O", 0.2186, 0.3321, 0.5834], ["O", 0.1585, 0.8389, 0.6913], ["O", 0.3189, 0.9285, 0.4098], ["O", 0.1244, 0.5864, 0.3579], ["O", 0.9313, 0.9792, 0.9768], ["O", 0.647, 0.8166, 0.1466], ["O", 0.6641, 0.7591, 0.9479], ["P", 0.0468, 0.8723, 0.7014], ["O", 0.0275, 0.9515, 0.8039], ["O", 0.7477, 0.6462, 0.0958], ["O", 0.5029, 0.2948, 0.4545], ["O", 0.7948, 0.3275, 0.0235], ["O", 0.5832, 0.6281, 0.2737], ["O", 0.8593, 0.974, 0.1677], ["O", 0.5449, 0.7242, 0.6077], ["O", 0.2213, 0.4561, 0.7842], ["O", 0.8242, 0.8236, 0.0426], ["O", 0.0243, 0.5, 0.8409], ["O", 0.0628, 0.4787, 0.2095], ["O", 0.8962, 0.1697, 0.1195], ["O", 0.3838, 0.6181, 0.6654], ["O", 0.7297, 0.9961, 0.0002], ["O", 0.021, 0.2592, 0.5792], ["P", 0.137, 0.145, 0.2948], ["P", 0.4205, 0.8245, 0.8615], ["O", 0.9434, 0.0006, 0.4152], ["O", 0.51, 0.9734, 0.549], ["O", 0.871, 0.3809, 0.7772], ["O", 0.2419, 0.0257, 0.5775], ["P", 0.8229, 0.6141, 0.359], ["O", 0.3884, 0.1137, 0.2379], ["P", 0.6526, 0.7486, 0.6736], ["P", 0.1054, 0.4192, 0.7835], ["Sc", 0.6236, 0.7973, 0.3121], ["P", 0.3423, 0.2138, 0.1953], ["O", 0.9565, 0.8059, 0.478], ["O", 0.0887, 0.6855, 0.1807], ["O", 1.0, 0.3421, 0.0577], ["O", 0.6031, 0.2456, 0.2805], ["P", 0.6081, 0.9984, 0.4892], ["O", 0.7859, 0.2038, 0.6654], ["O", 0.6969, 0.0548, 0.5701], ["Sc", 0.6593, 0.9642, 0.8491], ["P", 0.9703, 0.439, 0.1364], ["O", 0.0778, 0.4283, 0.4688]]}, "structure_after_r2scan": {"lattice_angstrom": [[11.677, -0.01, 0.268], [-0.01, 12.61, 0.016], [0.268, 0.016, 12.569]], "sites_fractional": [["P", 0.1246, 0.349, 0.5696], ["O", 0.902, 0.5675, 0.7043], ["O", 0.8428, 0.5878, 0.4808], ["O", 0.4673, 0.7992, 0.3785], ["O", 0.6683, 0.9095, 0.4196], ["P", 0.4134, 0.7296, 0.6494], ["P", 0.8273, 0.953, 0.0487], ["O", 0.0872, 0.2973, 0.8004], ["O", 0.7627, 0.1388, 0.3246], ["O", 0.0386, 0.1765, 0.3486], ["O", 0.6764, 0.3766, 0.5285], ["P", 0.6795, 0.1352, 0.6519], ["O", 0.1167, 0.9334, 0.4324], ["O", 0.5954, 0.5652, 0.9544], ["O", 0.4809, 0.9088, 0.8918], ["O", 0.2762, 0.5324, 0.5058], ["O", 0.7498, 0.5116, 0.3235], ["O", 0.4599, 0.7078, 0.8952], ["O", 0.2346, 0.0793, 0.347], ["P", 0.5018, 0.3178, 0.3464], ["O", 0.2796, 0.8204, 0.9143], ["O", 0.7838, 0.7096, 0.3298], ["P", 0.9884, 0.9171, 0.4779], ["P", 0.584, 0.6687, 0.9012], ["O", 0.9484, 0.5752, 0.3067], ["O", 0.3847, 0.3135, 0.3023], ["O", 0.6311, 0.0872, 0.7544], ["O", 0.0934, 0.4376, 0.6591], ["O", 0.0767, 0.6134, 0.5229], ["O", 0.6065, 0.0531, 0.2137], ["P", 0.2211, 0.0101, 0.4535], ["Sc", 0.9269, 0.68, 0.5913], ["O", 0.5713, 0.0871, 0.4122], ["O", 0.641, 0.467, 0.1636], ["O", 0.8174, 0.9537, 0.8085], ["P", 0.6275, 0.5156, 0.2714], ["P", 0.7145, 0.7581, 0.0716], ["O", 0.6369, 0.8555, 0.7405], ["Sc", 0.7434, 0.4974, 0.0276], ["O", 0.899, 0.3715, 0.2019], ["O", 0.9171, 0.5284, 0.0756], ["O", 0.0901, 0.0595, 0.2029], ["Sc", 0.9179, 0.0781, 0.2741], ["P", 0.6386, 0.119, 0.302], ["O", 0.551, 0.4338, 0.3419], ["O", 0.3578, 0.7727, 0.552], ["P", 0.1571, 0.5405, 0.4663], ["P", 0.3474, 0.8077, 0.4274], ["P", 0.8976, 0.49, 0.7939], ["Sc", 0.3332, 0.4637, 0.6459], ["O", 0.819, 0.5236, 0.8853], ["P", 0.0735, 0.5948, 0.2568], ["O", 0.5811, 0.2139, 0.6183], ["O", 0.9793, 0.7845, 0.7029], ["Sc", 0.9414, 0.2387, 0.7208], ["P", 0.5687, 0.3288, 0.5658], ["P", 0.8861, 0.2898, 0.1005], ["O", 0.2036, 0.2354, 0.2315], ["P", 0.924, 0.0048, 0.8457], ["O", 0.9901, 0.9565, 0.5986], ["O", 0.2534, 0.7482, 0.3849], ["O", 0.6401, 0.6635, 0.7852], ["O", 0.4841, 0.3903, 0.6375], ["O", 0.3116, 0.3697, 0.121], ["O", 0.399, 0.8125, 0.7389], ["O", 0.9332, 0.1228, 0.8319], ["O", 0.7569, 0.7295, 0.6231], ["O", 0.25, 0.3295, 0.5821], ["O", 0.1758, 0.8693, 0.6598], ["O", 0.3255, 0.9323, 0.436], ["O", 0.1602, 0.5597, 0.3421], ["O", 0.9344, 0.9802, 0.9702], ["O", 0.6439, 0.8123, 0.1574], ["O", 0.6488, 0.762, 0.9597], ["P", 0.0542, 0.881, 0.6869], ["O", 0.0339, 0.9535, 0.7922], ["O", 0.7472, 0.6472, 0.0915], ["O", 0.4877, 0.2948, 0.4672], ["O", 0.7924, 0.3311, 0.0344], ["O", 0.5775, 0.623, 0.2889], ["O", 0.8547, 0.9746, 0.1604], ["O", 0.5472, 0.7239, 0.6191], ["O", 0.2412, 0.4457, 0.7916], ["O", 0.8238, 0.8249, 0.0382], ["O", 0.0288, 0.487, 0.8397], ["O", 0.0859, 0.4851, 0.1861], ["O", 0.8964, 0.1784, 0.1306], ["O", 0.3759, 0.6206, 0.6815], ["O", 0.7195, 0.9932, 0.0013], ["O", 0.0382, 0.2622, 0.5805], ["P", 0.1393, 0.1367, 0.2796], ["P", 0.395, 0.8237, 0.8686], ["O", 0.9157, 0.986, 0.4117], ["O", 0.508, 0.9566, 0.5598], ["O", 0.8726, 0.3768, 0.7608], ["O", 0.2157, 0.0739, 0.5488], ["P", 0.8282, 0.6047, 0.3661], ["O", 0.397, 0.177, 0.1484], ["P", 0.6536, 0.7507, 0.6896], ["P", 0.1189, 0.411, 0.7823], ["Sc", 0.6265, 0.7861, 0.3192], ["P", 0.329, 0.2702, 0.1772], ["O", 0.9613, 0.8013, 0.4789], ["O", 0.0943, 0.6917, 0.199], ["O", 0.01, 0.3445, 0.0524], ["O", 0.5898, 0.2434, 0.2923], ["P", 0.6036, 0.9901, 0.4893], ["O", 0.792, 0.19, 0.6596], ["O", 0.6978, 0.0512, 0.5601], ["Sc", 0.6433, 0.9668, 0.8555], ["P", 0.9825, 0.4439, 0.1265], ["O", 0.1044, 0.4204, 0.4678]]}, "run_times": ["r²SCAN and HSE06 on the channel's crystal in our DFT code (8 atoms): 28 s on 16 vCPUs (AMD EPYC).", "melt, quench and vibrations of the glass with PET-MAD, 6 runs (112 atoms): 2,142 to 3,061 s each on 4 vCPUs (AMD EPYC).", "r²SCAN relaxation of the glass in our DFT code, 5 runs (112 atoms): 196 to 743 s each on 16 vCPUs (AMD EPYC, Intel Xeon).", "levels of the glass in our DFT code, once with HSE06 and twice with dielectric-dependent PBE0, 5 runs (112 atoms): 290 to 446 s each on 16 vCPUs (AMD EPYC, Intel Xeon).", "r²SCAN relaxation of the glass in our DFT code, with no result: 1,686 s on 16 vCPUs (Intel Xeon).", "melt and quench of the insulator on the channel with PET-MAD, 10 runs (252 atoms): 598 to 1,652 s each on 16 vCPUs (AMD EPYC, Intel Xeon).", "r²SCAN relaxation of the stack in our DFT code, 10 runs (252 atoms): 284 to 575 s each on 16 vCPUs (AMD EPYC, Intel Xeon)."]}